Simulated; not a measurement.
{"formula": "Sr2CoPtO6", "space_group": "P-1", "property": "orbital make-up of the electronic states", "method": {"name": "r²SCAN+U (U = 2.3 eV on Co), with Löwdin's projections of the states", "program": "our DFT code", "known_error": "In our tests on eleven compounds of Cr to Ni, VASP's U, which acts on other orbitals than our DFT code's, gave the d states 1 to 9 points more of the valence edge, in one made the lowest empty state another band's, and moved the d states' centre up by up to 0.4 eV and the anion's p down by up to 0.6 in the five where those were compared, while another choice of orbitals often changes a share by 10 to 60% of itself."}, "notes": ["Our DFT code projects the states on free atoms' orbitals, made orthogonal by Löwdin's method, and our own script averages over energy, so counts and shares are approximate.", "A shell's centre is the mean energy of the middle 80% of its filled states, over all its element's atoms, and its marks are the means around their 10% and 90% points. Its count includes its share of the bonds, so a formally empty shell has one too.", "What a shell has below the lowest energy that is counted, as in the 2s bands of N, O and F, is left out, so its count can be short.", "Energies are from the Fermi level, and states are counted down to −12 eV. A shell may have gaps between its marks, so its centre is a mean and needn't be a level. Weight in a distant band can pull a mark far out, and the centre too.", "The U lowers the filled states of the shell that it acts on and raises the empty ones, so these figures depend on its size.", "Densities of states are of both spins, and are converged to about 5%, except beside narrow peaks and in dips. Those at the Fermi level are averaged over about 0.1 eV, so beside a steep edge they take in its tail.", "The rest of the states lies in shells that aren't named, such as most elements' outer s, or in no orbital, as between the atoms. Most metals' empty p shells aren't projected on, so their neighbours' counts and shares take in part of that weight.", "The empty d shell of Sr is projected on for the shares, and not for the counts.", "The d shell of Sr is wide enough to take in part of the neighbours' states, so its weight at the Fermi level can be too high.", "These states are calculated without spin–orbit coupling, which would split Pt 5d.", "The remaining notes are on the crystal's structure and ground state.", "The magnetic orders were compared without spin–orbit coupling, which is strong on Pt, and can change which is lowest.", "r²SCAN+U can choose the wrong magnetic order, or give one to a crystal that really has none."], "caution": "The crystal's structure or ground state is in some doubt; see the notes after the results.", "values": {"filled_shells": {"Co 3d": {"electrons_per_atom": 6.8, "centre_eV": -5.16, "lower_mark_eV": -7.4, "upper_mark_eV": -1.6}, "Pt 5d": {"electrons_per_atom": 7.3, "centre_eV": -4.72, "lower_mark_eV": -6.9, "upper_mark_eV": -0.5}, "O 2p": {"electrons_per_atom": 5.1, "centre_eV": -2.89, "lower_mark_eV": -6.3, "upper_mark_eV": -0.8}}, "states_at_the_fermi_level_per_eV_per_atom": 0.42, "mean_states_per_eV_per_atom_in_ranges_from_the_fermi_level": {"−1.5 to 0 eV": 0.69, "−0.3 to 0 eV": 0.4, "0 to 0.3 eV": 0.32, "0 to 1.5 eV": 0.23}, "shares_at_the_fermi_level_percent": {"O 2p": 58, "Pt 5d": 32, "Co 3d": 4, "Sr 4d": 3, "the rest": 3}, "states_at_the_fermi_level_per_eV_per_atom_of_its_element": {"Sr 4d": 0.062, "Co 3d": 0.18, "Pt 5d": 1.37, "O 2p": 0.41}}, "structure": {"cell": {"a": 5.492, "b": 5.508, "c": 5.524, "alpha": 118.78, "beta": 91.59, "gamma": 118.53}, "sites": [["Sr", "2i", 0.2531, 0.505, 0.7538], ["Co", "1a", 0, 0, 0], ["Pt", "1f", 0.5, 0, 0.5], ["O", "2i", 0.1953, 0.9456, 0.6894], ["O", "2i", 0.2781, 0.0023, 0.2145], ["O", "2i", 0.2811, 0.5083, 0.2243]], "relaxed_in": "r²SCAN+U (U = 2.3 eV on Co)", "starting_structure": "a calculated one from the Alexandria database"}, "ground_state": {"method": "r²SCAN+U", "program": "our DFT code", "energy_above_hull_meV_per_atom": 28, "magnetic_order": "ferromagnetic", "kind_of_order_is_decided_in_this_method": false}, "notes_on_the_results": {"notes": ["Within 1.5 eV of the Fermi level the density of states, per eV and atom and averaged over about 0.1 eV, is highest (1.05) at the lower end of that range. Within 1.5 eV of the Fermi level it is lowest (0.005) at +0.50 eV.", "The remaining notes are on the crystal's structure and ground state.", "The magnetic order is undecided, since the lowest states are too close to rank with confidence.", "The electrons with a U may settle in several states, and this is the lowest that a search found in this cell.", "The crystal comes out as a metal with its U, which suits insulators: a U favours moments, and an order of charges or orbitals that would open a gap can be missed."]}, "run_times": {"this_property": ["Our DFT code, r²SCAN+U single point with density of states, 2 runs (10 atoms, 576 k-points, 3,825-point k-mesh for the density of states, spin-polarised): 3.0 to 19 min each on 16 vCPUs (AMD EPYC).", "Of these, the runs added for the analysis of the shells (methods run: r²SCAN+U) used 5.0 vCPU-hours.", "Of these, the runs added for the analysis of the Fermi level (methods run: r²SCAN+U) used 47 vCPU-minutes.", "A calculation may also rest on runs that weren't added for it."]}}